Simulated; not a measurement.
{"material": "amorphous SiO₂/largely crystalline HfO₂ with an oxide layer of Hg", "family": "dipole layers between amorphous silica and largely crystalline hafnia", "design": {"dopant": "Hg", "codopant": null, "share": 50}, "added_cations_1e14_per_cm2": {"Hg": 7.26}, "method": "Learned potentials made this structure. NEP89 quenched the two films, and PET-MAD relaxed them, and then, with every mass set to 25 u, melted the middle of the stack at 5000 K, held it at 3200 K for 4.5 ps, cooled it to 1400 K in 9 ps and then to 100 K, and relaxed it. r²SCAN at 500 eV (PAW, Γ point, dipole correction) then relaxed it for up to 12 steps, towards 0.12 eV/Å. Atoms tagged 0 stayed where the potentials put them, and those tagged 2 moved as one body. The undoped stacks' and crystalline oxides' values were calculated beforehand in the DFT code, with the same PAW files. A threshold shift is the vacuum step of a blank, which is the same stack with a layer of HfO₂, less this stack's.", "check_against_measurements": "This method missed its check: for six elements, differences between mean shifts were 0.32 V off, where 0.25 was allowed and predicting no change gives 0.44. That supports a large change's direction, and not its size. The other quantities are unchecked. No measured shift was compared for Hg.", "limits": "There is no silicon channel, gate metal or fixed charge, and the layer was put at the interface by hand. The potentials have no explicit long-range electrostatics. PET-MAD's energies favour large dipoles more than r²SCAN's do, so it probably exaggerates differences between layers. The slab's free faces can set its gap. The melt's height is fixed by an assumed volume for each oxide, which the added thickness mostly repeats.", "note": "This is one small glass. Its step scatters from glass to glass by 0.6 to 1.2 V, depending on the layer, so only the mean of many is a prediction. A state's shares are as the DFT code divides it among the atoms, and another division would give other shares.", "zero_of_the_shifts": "The blank only adds HfO₂ to HfO₂, which should shift nothing, yet its vacuum step lies 0.26 ± 0.05 V from that of the stack with no layer, for an unknown cause. So the zero of these shifts is unsure by about that much, and those from the blank were mostly more negative than the measured ones.", "r2SCAN": {"vacuum_step_hafnia_less_silica_eV": -1.19, "slab_gap_eV": 1.698, "highest_filled_state_shares": {"O": 0.82, "Si": 0.0, "Hf": 0.04, "Hg": 0.14}, "lowest_empty_state_shares": {"O": 0.52, "Si": 0.01, "Hf": 0.03, "Hg": 0.44}, "threshold_shift_V": -0.334, "largest_force_left_eV_per_angstrom": 0.086, "dopants": {"Hg": {"effective_coordination_number": 2.9, "oxygen_bond_angstrom": 2.125, "share_of_its_oxygens_on_Si": 0.32, "share_of_its_oxygens_on_Hf": 0.68}}, "Si_O_Si_bridges": 44, "oxygens_on_one_Si": 9, "O_O_bonds": 0}, "structure_from_the_learned_potentials": {"cell_angstrom": [10.5, 10.5, 29.0], "elements": "O Si Si O O O Si O O O O Si O Si Si O Si Si O O O Si Si O O O O O O O O O Si O O O Si Si O O O Si O O O O Si O Si O Si O O O O Si O O Si Si O O Si Si O O Si O Si O O O Hf O O Hf O O Hf O O O Hf Hf Hf O O Hf O O Hf O O Hf O O O Hf O O O O O O Hf Hf O O O O O O O O O O O Hf Hf O O O O O O Hf Hf O O Hf O O Hf Hf Hf O O O O Hf O Hf Hf Hf Hg O Hg O O Hg Hg Hg Hg O O O Hg O O Hg", "tags": "1101111001111010111110111011011110010100000000110000011001111100100100001221221122211221221112221111111221112112122212211121221222112222211112211111111111111111", "positions_angstrom": [[1.748, 2.801, 9.611], [1.751, 7.985, 9.34], [0.545, 3.571, 8.842], [0.875, 2.684, 12.077], [10.163, 4.354, 9.97], [8.708, 3.406, 11.699], [5.09, 2.45, 11.692], [4.433, 6.752, 5.255], [5.133, 9.379, 5.751], [9.114, 9.47, 10.663], [4.858, 5.487, 9.506], [8.637, 4.811, 10.501], [5.259, 1.062, 12.572], [8.955, 9.348, 6.892], [5.212, 9.972, 12.127], [5.259, 4.156, 5.311], [8.358, 8.838, 16.257], [10.278, 8.609, 11.39], [1.002, 9.498, 12.059], [5.329, 1.998, 10.128], [9.689, 7.721, 12.588], [8.358, 6.497, 8.145], [2.477, 9.823, 11.46], [7.989, 5.497, 11.999], [3.565, 3.085, 11.718], [4.256, 7.725, 7.692], [8.698, 6.345, 9.732], [8.605, 7.4, 15.489], [6.817, 6.023, 8.069], [6.116, 3.485, 12.409], [8.77, 10.103, 15.338], [6.274, 9.122, 12.966], [5.876, 0.599, 9.451], [9.848, 2.943, 7.868], [9.446, 10.3, 8.106], [3.691, 9.432, 12.465], [4.066, 5.213, 5.689], [2.178, 2.425, 11.127], [5.896, 3.523, 7.721], [5.955, 1.586, 5.796], [10.474, 4.151, 5.578], [6.244, 3.152, 6.176], [1.408, 8.662, 7.929], [2.59, 8.597, 5.688], [10.284, 9.016, 5.966], [8.441, 7.936, 7.466], [7.443, 4.244, 13.049], [9.851, 1.395, 10.368], [6.064, 0.06, 6.41], [7.864, 3.404, 5.989], [1.165, 8.214, 6.396], [2.559, 4.74, 5.242], [1.379, 4.453, 7.745], [7.478, 0.704, 9.496], [2.562, 0.869, 11.117], [1.242, 4.994, 6.193], [0.971, 6.608, 6.224], [2.491, 6.56, 9.248], [9.814, 2.193, 11.815], [8.998, 0.224, 9.618], [5.424, 9.928, 10.502], [7.279, 4.179, 9.792], [9.262, 3.897, 6.653], [3.867, 6.323, 8.482], [2.718, 9.016, 10.098], [5.434, 0.229, 7.909], [4.122, 8.143, 6.094], [0.457, 7.713, 10.237], [6.134, 4.733, 8.783], [9.126, 5.378, 7.295], [7.634, 10.082, 6.252], [3.843, 5.244, 7.288], [5.57, 10.342, 19.665], [5.478, 7.673, 21.942], [5.477, 10.396, 21.748], [8.877, 1.599, 14.978], [8.978, 7.672, 21.94], [7.23, 5.186, 23.703], [1.998, 4.798, 19.606], [5.576, 6.234, 18.081], [8.98, 10.396, 21.749], [0.227, 2.746, 23.753], [8.978, 3.894, 23.33], [8.958, 4.996, 19.606], [7.209, 2.395, 18.271], [3.727, 5.187, 23.703], [8.976, 2.422, 21.94], [3.705, 7.242, 18.212], [3.727, 7.995, 23.755], [7.227, 2.745, 23.758], [9.013, 10.268, 19.554], [7.357, 9.109, 19.792], [8.913, 6.474, 18.186], [8.979, 9.143, 23.332], [0.228, 7.995, 23.755], [0.228, 10.437, 23.706], [7.189, 1.895, 16.067], [0.16, 2.371, 18.218], [5.544, 1.028, 18.066], [3.9, 7.309, 16.161], [7.201, 6.292, 20.128], [2.294, 8.69, 18.5], [0.154, 9.05, 19.769], [0.227, 5.187, 23.703], [1.978, 3.893, 23.33], [0.325, 7.58, 18.366], [3.723, 6.302, 20.045], [7.313, 3.762, 19.834], [7.228, 10.436, 23.706], [0.198, 1.124, 20.062], [3.686, 0.632, 20.068], [8.979, 5.146, 21.746], [8.88, 3.752, 17.738], [1.978, 10.396, 21.748], [5.478, 5.147, 21.747], [5.478, 2.422, 21.943], [7.248, 1.114, 20.05], [5.478, 3.893, 23.33], [7.227, 6.558, 22.23], [0.138, 3.79, 19.707], [8.349, 3.526, 14.218], [0.218, 6.329, 20.062], [1.978, 2.421, 21.94], [8.951, 1.16, 18.095], [3.728, 2.746, 23.756], [3.727, 1.306, 22.231], [5.5, 4.816, 19.594], [7.228, 7.995, 23.757], [1.977, 5.147, 21.747], [1.978, 9.143, 23.331], [1.918, 3.428, 17.948], [5.056, 8.618, 18.865], [0.227, 6.557, 22.229], [5.479, 9.143, 23.332], [0.226, 1.307, 22.23], [1.977, 7.673, 21.939], [3.728, 10.437, 23.706], [3.515, 0.491, 15.002], [5.694, 3.654, 17.894], [1.841, 10.33, 19.587], [1.898, 6.165, 18.11], [7.227, 1.307, 22.232], [3.727, 6.558, 22.229], [7.029, 7.619, 18.508], [8.35, 5.201, 16.039], [0.008, 2.26, 15.955], [1.834, 1.577, 15.448], [6.76, 5.393, 14.158], [1.51, 0.81, 17.895], [2.615, 9.181, 15.76], [5.283, 6.36, 15.112], [5.413, 1.121, 15.52], [3.748, 2.339, 18.008], [0.931, 7.99, 16.252], [3.757, 3.802, 19.868], [6.832, 8.716, 16.782], [0.121, 7.806, 14.397], [9.175, 8.931, 17.733], [9.377, 1.279, 13.067], [7.255, 7.426, 12.454]]}, "structure_after_r2SCAN": {"cell_angstrom": [10.5, 10.5, 29.0], "elements": "O Si Si O O O Si O O O O Si O Si Si O Si Si O O O Si Si O O O O O O O O O Si O O O Si Si O O O Si O O O O Si O Si O Si O O O O Si O O Si Si O O Si Si O O Si O Si O O O Hf O O Hf O O Hf O O O Hf Hf Hf O O Hf O O Hf O O Hf O O O Hf O O O O O O Hf Hf O O O O O O O O O O O Hf Hf O O O O O O Hf Hf O O Hf O O Hf Hf Hf O O O O Hf O Hf Hf Hf Hg O Hg O O Hg Hg Hg Hg O O O Hg O O Hg", "tags": "1101111001111010111110111011011110010100000000110000011001111100100100001221221122211221221112221111111221112112122212211121221222112222211112211111111111111111", "positions_angstrom": [[1.671, 2.715, 9.613], [1.739, 7.948, 9.315], [0.545, 3.571, 8.842], [0.768, 2.567, 12.125], [10.188, 4.422, 9.922], [8.777, 3.514, 11.629], [4.909, 2.427, 11.592], [4.433, 6.752, 5.255], [5.133, 9.379, 5.751], [9.051, 9.428, 10.623], [4.86, 5.491, 9.507], [8.622, 4.791, 10.497], [5.109, 1.074, 12.511], [8.955, 9.348, 6.892], [5.122, 9.976, 12.095], [5.259, 4.156, 5.311], [7.715, 8.786, 15.894], [10.203, 8.516, 11.298], [0.909, 9.38, 12.048], [5.2, 1.97, 10.055], [9.596, 7.531, 12.406], [8.358, 6.497, 8.145], [2.393, 9.743, 11.488], [7.716, 5.528, 11.934], [3.399, 3.049, 11.685], [4.256, 7.725, 7.692], [8.661, 6.342, 9.744], [8.161, 7.498, 15.009], [6.817, 6.023, 8.069], [5.912, 3.501, 12.229], [8.065, 10.183, 15.155], [6.237, 9.22, 12.936], [5.826, 0.582, 9.444], [9.848, 2.943, 7.868], [9.446, 10.3, 8.106], [3.629, 9.389, 12.482], [4.066, 5.213, 5.689], [2.038, 2.332, 11.135], [5.896, 3.523, 7.721], [5.955, 1.586, 5.796], [10.474, 4.151, 5.578], [6.244, 3.152, 6.176], [1.408, 8.662, 7.929], [2.59, 8.597, 5.688], [10.284, 9.016, 5.966], [8.441, 7.936, 7.466], [6.914, 4.51, 12.999], [9.784, 1.363, 10.375], [6.064, 0.06, 6.41], [7.864, 3.404, 5.989], [1.165, 8.214, 6.396], [2.559, 4.74, 5.242], [1.379, 4.453, 7.745], [7.425, 0.688, 9.517], [2.449, 0.786, 11.127], [1.242, 4.994, 6.193], [0.971, 6.608, 6.224], [2.479, 6.527, 9.228], [9.682, 2.204, 11.789], [8.948, 0.204, 9.607], [5.344, 9.915, 10.478], [7.286, 4.145, 9.749], [9.262, 3.897, 6.653], [3.867, 6.323, 8.482], [2.687, 8.941, 10.136], [5.434, 0.229, 7.909], [4.122, 8.143, 6.094], [0.401, 7.675, 10.131], [6.134, 4.733, 8.783], [9.126, 5.378, 7.295], [7.634, 10.082, 6.252], [3.843, 5.244, 7.288], [4.779, 10.258, 19.319], [4.674, 7.614, 21.608], [4.673, 10.337, 21.415], [8.202, 1.626, 14.813], [8.174, 7.613, 21.607], [6.426, 5.127, 23.37], [1.226, 4.717, 19.298], [4.736, 6.128, 17.712], [8.176, 10.337, 21.416], [-0.577, 2.687, 23.42], [8.174, 3.834, 22.997], [8.169, 4.908, 19.288], [6.455, 2.33, 17.999], [2.923, 5.128, 23.37], [8.172, 2.363, 21.607], [2.886, 7.155, 17.861], [2.923, 7.936, 23.422], [6.423, 2.686, 23.425], [8.212, 10.176, 19.226], [6.55, 9.04, 19.389], [8.106, 6.295, 17.709], [8.175, 9.084, 22.998], [-0.576, 7.936, 23.421], [-0.575, 10.378, 23.372], [6.449, 2.021, 15.75], [-0.634, 2.306, 17.998], [4.816, 0.889, 17.69], [3.131, 7.415, 15.82], [6.438, 6.253, 19.754], [1.542, 8.564, 18.395], [-0.639, 9.008, 19.487], [-0.577, 5.128, 23.37], [1.174, 3.834, 22.996], [-0.402, 7.568, 18.088], [2.944, 6.228, 19.702], [6.494, 3.708, 19.552], [6.424, 10.376, 23.372], [-0.604, 1.063, 19.744], [2.908, 0.586, 19.724], [8.176, 5.087, 21.412], [8.15, 3.574, 17.606], [1.175, 10.336, 21.415], [4.674, 5.088, 21.414], [4.674, 2.363, 21.609], [6.444, 1.039, 19.722], [4.674, 3.834, 22.997], [6.423, 6.499, 21.896], [-0.614, 3.743, 19.478], [7.824, 3.771, 14.144], [-0.632, 6.295, 19.709], [1.174, 2.362, 21.607], [8.166, 1.03, 17.75], [2.924, 2.687, 23.423], [2.924, 1.247, 21.898], [4.685, 4.74, 19.277], [6.424, 7.935, 23.424], [1.173, 5.087, 21.414], [1.174, 9.083, 22.998], [1.134, 3.332, 17.689], [4.285, 8.544, 18.447], [-0.577, 6.498, 21.896], [4.675, 9.084, 22.998], [-0.578, 1.248, 21.897], [1.173, 7.614, 21.605], [2.924, 10.378, 23.373], [2.76, 0.706, 14.64], [4.879, 3.527, 17.623], [1.056, 10.276, 19.287], [1.109, 6.066, 17.772], [6.423, 1.248, 21.898], [2.923, 6.499, 21.896], [6.171, 7.532, 18.128], [7.92, 5.272, 15.753], [-0.725, 2.35, 15.782], [1.08, 1.743, 15.156], [6.059, 5.61, 13.858], [0.743, 0.704, 17.572], [2.057, 9.411, 15.558], [4.614, 6.579, 14.823], [4.641, 1.338, 15.214], [2.971, 2.232, 17.701], [0.436, 8.121, 16.127], [2.966, 3.715, 19.575], [6.174, 8.464, 16.312], [-0.167, 7.726, 14.268], [8.447, 8.818, 17.414], [9.053, 1.372, 13.02], [7.154, 7.513, 12.375]]}, "run_times": ["melt and quench of 2 cells with the learned potential PET-MAD, 64 runs (160 atoms): 2,447 to 7,797 s each on 4 vCPUs (AMD EPYC, Intel Xeon).", "r²SCAN relaxation, 121 runs (160 atoms): 114 to 1,939 s each on 16 vCPUs (AMD EPYC, Intel Xeon).", "HSE06 single point, 3 runs (160 atoms): 553 to 1,151 s each on 16 vCPUs (AMD EPYC, Intel Xeon)."]}